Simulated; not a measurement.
{"step": "Rh(CH3)Cl2* → RhCl2* + CH3*", "face": "Rh(111)", "about": "Part of a network of reactions for the thermal atomic layer deposition of Rh on itself. The slab was cut from the crystal at rev-vdW-DF2's lattice (a = 3.811 Å), and is 6.6 Å thick, with its lowest 50% of atoms held. In rev-vdW-DF2's tests of this slab with Cl, CO and an adatom, a finer k-mesh than the energies' moved an energy of adsorption by up to 0.01 eV (0.6%), a wider cell (where the site was the same) by 0.04 eV (2.1%), and more held layers by 0.06 eV (3.0%), where the percentages are of those energies' mean size. The clean slab has no moment in rev-vdW-DF2, but r²SCAN+rVV10 has a magnetic state that is 3 meV an atom lower, which isn't used.", "method": "Plane-wave PAW DFT in our DFT code. rev-vdW-DF2 made the structures and vibrations, from starts that learned potentials proposed, and r²SCAN+rVV10, optB88-vdW and RPBE are single points on those structures. optB88-vdW is close kin to rev-vdW-DF2, so their agreement shows little, and RPBE has no dispersion, so it binds large fragments too weakly. A star marks what is adsorbed. Each fragment is alone in its cell on a clean face, where a film that grows is crowded and rough. Energies are electronic, with no zero-point energy unless they say so. The slab is Rh64, with its lowest 32 atoms held, in a cell of 1.01 nm² by 25 Å, with a dipole correction. Its k-mesh is 2×2 shifted for structures and 3×3 shifted for energies, which are extrapolated from a Gaussian smearing of 0.2 eV. Each energy had a search for lower electronic states. rev-vdW-DF2's also tested for a magnet, and the other methods have spin only where it found one. Wavenumbers are with the slab held still, so by the reduced mass the stretch of a bond to one of its atoms is too low, by up to about half where that atom is much the lighter. Reactants and products are each at their lowest found, and apart, from runs that aren't among those timed here. Atoms count as bonded within 1.22 times the sum of their covalent radii plus 0.1 Å, and hollows of different stacking aren't told apart.", "search": "The learned potential PET-MAD began 18 scans and 40 guesses with the bonds half made, and refined the lowest, which it also tried at 24 other places. Another learned potential climbed from 32 copies of the lowest tops. DFT tried 2 of the lowest paths, and a lower one may exist. Moves between sites and conformers are taken to be faster than the step. One calculator jumped between all these structures, which is the likely cause of any warning on its trajectory's energy.", "known_errors": ["Against 15 barriers of small molecules on Ru, Rh, Ir and NiAl, derived from measurements (three are those of functionals that match molecular beams, one of them RPBE), the mean absolute error was 0.41 eV (46% of the mean size) in rev-vdW-DF2, 0.50 (55%) in r²SCAN+rVV10, 0.35 (39%) in optB88-vdW and 0.16 (18%) in RPBE. On average rev-vdW-DF2 put the 7 from the gas 0.56 eV (77%) too low, the 5 splittings on the surface 0.29 eV (31%) too low and the 3 recombinations 0.28 eV (22%) too high. In rev-vdW-DF2, 29 differences between them of over 0.2 eV (0.87 on average) were 58% off, and 86% had the right sign. So rev-vdW-DF2 missed our pass mark (0.2 eV and 25%, with differences under 50% off and 85% right in sign). RPBE met it. Trends between faces are barely tested. No measured case had a halogen, a precursor or a large ligand, or was on Mo or a silicide.", "In all 26 whole reactions that were checked against tabulated enthalpies (of metal halides, carbonyls and RuO₄), all four methods put the way from the gaseous precursor to the film too far uphill, by a mean 1.6 to 1.9 eV a molecule (47% to 57% of the mean size). Their spread doesn't show this error, and how it's shared among the steps is unknown.", "A random 162 steps were searched again on PET-MAD alone, about three times as hard and from another seed. In rev-vdW-DF2 its top was over 0.1 eV lower (about 14% of a typical barrier) in 24, and that much higher in 11. Only 10 of the lower ones were converged saddles that lead to the products, and those were at most 0.5 eV lower.", "As a test of the program alone, VASP made r²SCAN+rVV10 single points on the same structures for 1099 steps of smaller fragments without spin. Its barriers differed from our DFT code's by a mean 0.004 eV (0.6% of their mean size), and by at most 0.03."], "outcome": "The top is a saddle that was converged on DFT's forces, with a negative curvature along its mode. DFT relaxations from its two sides gave the structures before and after it. Those could stop at 0.05 eV/Å, so either may be a shelf and no true minimum.", "top_above_the_reactants_eV": {"rev-vdW-DF2": 0.31, "r²SCAN+rVV10": 0.34, "optB88-vdW": 0.33, "RPBE": 0.49, "range": "0.18 eV, 49% of their mean size (0.03 eV without RPBE)"}, "reaction_energy_eV": {"rev-vdW-DF2": -0.2, "r²SCAN+rVV10": -0.23, "optB88-vdW": -0.12, "RPBE": 0.02, "range": "0.25 eV, 175% of their mean size (0.11 eV without RPBE)", "signs": "too near zero to tell"}, "rates": {"about": "By transition-state theory, at kT/h over the highest in free energy of the top and the two sides, with no tunnelling, diffusion or count of equivalent paths. Where two fragments meet, a constant is per site, and is to be multiplied by both coverages. The adsorbate's atoms vibrate harmonically on a rigid slab, with imaginary modes and those under 50 cm⁻¹ raised to that, which understates the entropy of what is loosely bound.", "°C": [200, 300, 400], "forward": {"rev-vdW-DF2_zero_point_change_to_the_top_eV": -0.05, "rev-vdW-DF2_prefactor_over_the_top_at_300_°C_per_s": "8.3e+11", "log10_rate_constant_per_s": {"rev-vdW-DF2": [9.2, 9.7, 10.0], "r²SCAN+rVV10": [8.8, 9.4, 9.7], "optB88-vdW": [9.0, 9.5, 9.9], "RPBE": [7.2, 8.0, 8.6], "range": [2.0, 1.7, 1.4], "range_without_RPBE": [0.4, 0.3, 0.3]}}, "backward": {"rev-vdW-DF2_zero_point_change_to_the_top_eV": 0.02, "rev-vdW-DF2_prefactor_over_the_top_at_300_°C_per_s": "6.0e+12", "log10_rate_constant_per_s": {"rev-vdW-DF2": [7.2, 8.2, 8.9], "r²SCAN+rVV10": [6.5, 7.6, 8.4], "optB88-vdW": [7.8, 8.7, 9.3], "RPBE": [7.5, 8.4, 9.1], "range": [1.3, 1.1, 0.9], "range_without_RPBE": [1.3, 1.1, 0.9]}}}, "in_rev-vdW-DF2": {"apart": {"Rh(CH3)Cl2*": "Rh to 3 Rh; Cl to 2 Rh (×2)", "RhCl2*": "Rh to 3 Rh; Cl to 2 Rh; Cl to 1 Rh", "CH3*": "C to 3 Rh"}, "along_the_path": {"before": {"eV_against_the_top_on_the_structures_mesh": -0.24, "parting_Rh1–C2_Å": 2.03, "bonded": "Rh to 3 Rh; Cl to 1 Rh; Cl to 2 Rh"}, "top": {"eV_against_the_top_on_the_structures_mesh": 0.0, "parting_Rh1–C2_Å": 2.17, "bonded": "Rh to 3 Rh; C to 1 Rh; Cl to 1 Rh; Cl to 2 Rh"}, "after": {"eV_against_the_top_on_the_structures_mesh": -0.2, "parting_Rh1–C2_Å": 3.1, "bonded": "Rh to 3 Rh; C to 2 Rh; H to 1 Rh; Cl to 1 Rh; Cl to 2 Rh"}}, "at_the_top": {"bonds_to_the_slab_Å": {"Rh1–Rh(s)": [2.45, 2.6, 2.83], "C2–Rh(s)": [2.26], "Cl6–Rh(s)": [2.38], "Cl7–Rh(s)": [2.45, 2.52]}, "own_bonds_Å": {"Rh1–C2": 2.17, "Rh1–H3": 1.98, "C2–H3": 1.15, "C2–H4": 1.1, "C2–H5": 1.1, "Rh1–Cl6": 2.36, "Rh1–Cl7": 2.39}, "bader_charge_e": -0.54, "bader_charges_e": {"Rh1": 0.38, "C2": -0.23, "H3": 0.01, "H4": 0.05, "H5": 0.03, "Cl6": -0.39, "Cl7": -0.39}, "work_function_eV": {"clean": 5.43, "with_it": 5.09}, "d_band_centre_of_the_bonded_atoms_when_clean_eV": -1.77, "largest_move_of_a_slab_atom_Å": 0.18, "wavenumbers_cm-1": "41i 57 61 78 110 133 170 183 205 223 247 271 382 620 673 1202 1275 1367 2491 2869 3000", "structure_Å": "Rh1 0.00 0.00 2.09; C2 2.16 -0.03 2.33; H3 1.56 -0.27 3.28; H4 2.71 0.89 2.56; H5 2.84 -0.90 2.25; Cl6 0.01 2.33 2.42; Cl7 -1.16 -2.09 2.13; Rh(s) 0.29 -1.96 0.07; Rh(s) -1.14 0.39 -0.04; Rh(s) 1.70 0.35 0.15; Rh(s) 0.27 2.72 0.09; Rh(s) -2.46 -1.97 0.06"}}, "run_times": ["a search for a fragment's poses with the learned potential PET-MAD (71 atoms): 404 s on 16 vCPUs (AMD EPYC).", "a search for a step's saddles with the learned potential PET-MAD (71 atoms): 900 s on 16 vCPUs (AMD EPYC).", "rev-vdW-DF2 search for a saddle and its ends in our DFT code, with the learned potential PET-MAD choosing the steps, 2 runs (71 atoms): 492 to 608 s each on 16 vCPUs (AMD EPYC).", "rev-vdW-DF2 relaxation of a slab in our DFT code (64 atoms): 27 s on 16 vCPUs (AMD EPYC).", "rev-vdW-DF2 single point on a slab in our DFT code, with a search for lower electronic states, 3 runs (64 to 71 atoms): 18 to 386 s each on 16 vCPUs (AMD EPYC).", "r²SCAN+rVV10 single point on a slab in our DFT code, with a search for lower electronic states, 2 runs (64 to 71 atoms): 101 to 305 s each on 16 vCPUs (AMD EPYC, Intel Xeon).", "optB88-vdW single point on a slab in our DFT code, with a search for lower electronic states, 2 runs (64 to 71 atoms): 40 to 136 s each on 16 vCPUs (AMD EPYC, Intel Xeon).", "RPBE single point on a slab in our DFT code, with a search for lower electronic states, 2 runs (64 to 71 atoms): 29 to 97 s each on 16 vCPUs (AMD EPYC, Intel Xeon).", "searches for saddles and their ends with a learned potential, and not DFT (71 atoms): 37 s on one shared H100.", "rev-vdW-DF2 force constants of an adsorbate by finite differences in our DFT code, 2 runs (71 atoms): 387 to 671 s each on 16 vCPUs (AMD EPYC, Intel Xeon)."]}